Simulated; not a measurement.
{"formula": "BaWO4", "space_group": "P2_1/c", "property": "surface energy and band edges", "of": {"face": "(0 1 0)", "termination": "half a plane of O, with half a plane of O at 0.83 Å, O at 0.99 Å, O at 1.26 Å, BaW at 1.50 Å, half a plane of O at 1.64 Å and O at 2.00 Å beneath it as cut"}, "method": {"name": "r²SCAN on a slab, with HSE06 for the band edges that are marked so", "program": "dft", "known_error": "In our tests on ten faces, ionisation energies were on average 0.4 eV off in HSE06 and 0.8 in r²SCAN, and up to 1.1 and 1.7 too low (MgO), and seven faces' affinities 0.3 and 0.4 eV off on average, and up to 0.9 and 1.2; the surface energy is untested."}, "notes": ["The cut isn't flat, but goes round some atoms.", "The cut breaks 20.1 Ba–O (2.68 to 3.11 Å) and 4.0 W–O (2.21 to 2.37 Å) bonds per nm², for the two new faces together.", "The slab is bare and stoichiometric. A learned potential (PET-OMat) chose its cut and starting positions, from which r²SCAN relaxed it, with its middle held. A reconstruction may have been missed.", "The values leave out spin–orbit coupling.", "The remaining notes are on the crystal's structure and ground state.", "A real form can lie above another if it is made at high pressure or temperature. DFT can also misrank two forms, as r²SCAN puts rutile above anatase, and hcp Co above bcc.", "In a wide-gap oxide of Ti, V, Nb, Ta, Mo or W, the gap in r²SCAN is typically 0 to 15% below the measured edge of absorption, by our tests."], "caution": "Some of these results are doubtful; see the notes after them.", "structure": {"cell": {"a": 7.513, "b": 7.168, "c": 14.758, "beta": 116.23}, "sites": [["Ba", "4e", -0.0002, 0.1539, 0.1574], ["Ba", "4e", 0.4969, 0.5633, 0.8536], ["W", "4e", 0.0112, 0.1563, 0.4186], ["W", "4e", 0.4269, 0.5546, 0.5838], ["O", "4e", 0.1237, 0.0736, 0.5746], ["O", "4e", 0.1437, 0.7515, 0.7056], ["O", "4e", 0.1606, 0.1358, 0.974], ["O", "4e", 0.1779, 0.0232, 0.3875], ["O", "4e", 0.2235, 0.7264, 0.5465], ["O", "4e", 0.3797, 0.0856, 0.1718], ["O", "4e", 0.374, 0.1885, 0.83], ["O", "4e", 0.4223, 0.635, 0.4464]], "relaxed_in": "r²SCAN", "starting_structure": "a calculated one from the Materials Project", "slab": {"atoms": 144, "thickness_A": 21.5, "surface_cell": {"a": 7.51, "b": 13.28, "gamma": 85.7}}}, "values": {"surface_energy_J_per_m2": 0.58, "ionisation_energy_eV": 6.81, "electron_affinity_eV": 2.7, "ionisation_energy_hse06_eV": 7.56, "electron_affinity_hse06_eV": 2.4, "gap_at_face_eV": 4.11, "tensile_surface_stress_averaged_over_directions_N_per_m": 0.6, "outer_atoms_move_out_from_slab_middle_A": {"O": -1.51}}, "ground_state": {"method": "r²SCAN", "program": "dft", "energy_above_hull_meV_per_atom": 35, "magnetic_order": "none"}, "notes_on_the_results": {"notes": ["Relaxing moves O atoms by up to 2.0 Å, so the values are of a face that has rearranged, and may no longer end as it was cut.", "The remaining notes are on the crystal's structure and ground state.", "The crystal lies 35 meV per atom above another structure of this formula, one from the Materials Project in space group I4_1/a."]}, "run_times": {"this_property": ["The learned potential PET-OMat, first guess at the structure, which DFT may not use (48 atoms): 12 s on 4 vCPUs (Intel Xeon).", "The learned potential PET-OMat, screening and relaxations of candidate slabs, 4 runs: from 3.0 min (at most 128 atoms, 1 face) to 16 min (at most 200 atoms, 7 faces) on 16 vCPUs, summing to 33 min.", "r²SCAN single point, 12 runs: from 10 s (48 atoms, 18 k-points) to 84 s (144 atoms, 6 k-points, cell with vacuum) on 16 vCPUs, summing to 6.7 min.", "r²SCAN single point (48 atoms, 4 k-points, cell with vacuum): 37 s on 4 vCPUs (Intel Xeon).", "r²SCAN relaxation in a fixed cell, 6 runs (cell with vacuum): from 19 s (48 atoms, 9 k-points, 6 steps) to 4.3 min (144 atoms, 6 k-points, 7 steps) on 16 vCPUs, summing to 14 min.", "r²SCAN single point with band energies, 4 runs: from 6 s (48 atoms, 12 k-points, bands at 1 k-point) to 7.2 min (144 atoms, 6 k-points, bands at 14 k-points, cell with vacuum) on 16 vCPUs, summing to 17 min.", "r²SCAN single point with band energies (48 atoms, 8 k-points, bands at 1 k-point): 22 s on 4 vCPUs (Intel Xeon).", "HSE06 single point with band energies (48 atoms, 8 k-points, bands at 1 k-point): 42 s on 32 vCPUs (AMD EPYC).", "HSE06 single point, 3 runs (cell with vacuum): from 31 s (48 atoms, 4 k-points) to 2.5 min (96 atoms, 2 k-points) on 16 vCPUs, summing to 4.3 min.", "Together these used 20 vCPU-hours.", "These runs were for 3 cuts of its faces together."]}}